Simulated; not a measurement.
{"formula": "K4EuP2S8", "space_group": "Ibam", "property": "magnetocrystalline anisotropy and orbital moments", "method": {"name": "r²SCAN with spin–orbit coupling, in the projected form, by second variation, and then self-consistently", "program": "dft", "known_error": "On insulators of Gd and Eu in our tests, the results that passed our checks missed the measured anisotropy by up to 0.4 meV for each such atom. r²SCAN has no unique form for spins that can tilt. On 60 random magnets with small cells, in the DFT code but with older PAW data and coarser k-meshes, the spin–orbit part in its multicollinear form, which we trust less, differed from the projected form's by a median of 21%, and had the other sign for 6."}, "notes": ["These values belong to the calculated collinear order, which may well not be the real one, and another order would have others.", "A half-filled f shell has next to no orbital moment, so its own anisotropy is small. In our tests on gadolinium and on compounds of it and of europium, the results that passed our checks missed the measured anisotropy by up to 0.4 meV for each such atom in insulators, in r²SCAN, and by up to 1.8 in metals, in PBEsol. Semilocal functionals put europium's filled f levels too high, so where they come near the Fermi level the miss can be larger. In our tests on its compounds they mostly came so near that no result passed them.", "The anisotropy is for 0 K, and includes the dipolar energy. We haven't tested the orbital moments against measurements.", "The remaining notes are on the crystal's structure and ground state.", "r²SCAN can make the volume of a compound of divalent Eu 5% too small.", "r²SCAN puts europium's filled 4f states too high, so the real gap may be much wider than r²SCAN's.", "r²SCAN+rVV10 can choose the wrong magnetic order, or give one to a crystal that really has none."], "caution": "Some of these results are doubtful; see the notes after them.", "values": {"anisotropy_constant_MJ_per_m3": 0.017, "anisotropy_energy_meV_per_magnetic_atom": 0.041, "hard_axis": "a", "direction_is_clear_of_the_known_error": false, "spin_magnetisation_T": 0.21, "orbital_moments_μB": {"spins along b": {"Eu": -0.04}, "spins along c": {"Eu": -0.04}}}, "structure": {"cell": {"a": 8.722, "b": 17.993, "c": 9.676}, "sites": [["K", "8g", 0, 0.2425, 0.25], ["K", "8j", 0.122, 0.4175, 0], ["Eu", "4a", 0, 0, 0.25], ["P", "8j", 0.2042, 0.1292, 0], ["S", "8j", 0.0267, 0.8949, 0], ["S", "8j", 0.2457, 0.2403, 0], ["S", "16k", 0.2026, 0.4195, 0.3289]], "relaxed_in": "r²SCAN+rVV10", "starting_structure": "a measured one from the Crystallography Open Database"}, "ground_state": {"method": "r²SCAN+rVV10", "program": "dft", "energy_above_hull_meV_per_atom": 0, "magnetic_order": "ferromagnetic", "kind_of_order_is_decided_in_this_method": false}, "notes_on_the_results": {"notes": ["Spin–orbit coupling is added to the collinear state by second variation, and then self-consistently. In r²SCAN the spin moments within atomic spheres are Eu 6.87 μB. Without spin–orbit coupling, and on a rough k-mesh, the gap is about 0.9 eV. With the coupling, the narrowest in the self-consistent runs is 0.59 eV.", "The easiest direction comes out as b. Spins along c cost 0.041 meV per magnetic atom more, and along a, the hardest, 1.420. The barrier between the first two is K = 0.017 MJ/m³, to within about 0.001 from the k-points and their smearing. K is less than semilocal functionals can miss by for half-filled f shells, so which direction is easier isn't settled.", "In meV per magnetic atom, the energy along c less that along b is made of +0.113 from spin–orbit coupling in second variation, −0.007 from making it self-consistent and −0.065 from the dipolar fields between the atoms (without a sample's shape). Half the change in each element's spin–orbit energy is K +0.000, Eu +0.131, P +0.002, S −0.033. That splits what two elements cause together equally between them, and would add up to the first part if second order were exact.", "Orbital moments are means over a site's atoms, projected on orthogonalised (Löwdin) atomic orbitals, in second variation, and positive where parallel to the atom's spin.", "The anisotropy field 2|K|/M would be 0.201 T and the hardness 0.68, but no field, magnetic hardness or energy product is given as a value, since K's sign isn't settled.", "The dipolar part is summed over the spin density of the run without spin–orbit coupling. It leaves out each atom's field on itself, taking an atom to be all the points that lie nearest to it.", "In its projected form, r²SCAN sees the spin density only along the direction that is being tested, so a tilt of the spins away from that direction has no exchange field.", "The finest k-mesh has 216 points, with a smearing of 0.05 eV. The directions are compared by their free energies at that smearing. The PAW data and the cutoff, of 363 eV, are the defaults of the DFT code.", "The remaining notes are on the crystal's structure and ground state.", "The magnetic order is undecided, since the lowest states are too close to rank with confidence."]}, "run_times": {"this_property": ["r²SCAN single point (30 atoms, 3×3×3 k-mesh, spin-polarised): 16 s on 16 vCPUs (Intel Xeon).", "NumPy and SciPy, dipolar sum over the spin density: 17 s on 16 vCPUs (Intel Xeon).", "r²SCAN single point with force-theorem magnetic anisotropy, continued from the converged state (30 atoms, 3×3×3 k-mesh, 6×6×6 k-mesh for the non-self-consistent bands, spin-polarised): 2.9 min on 16 vCPUs (Intel Xeon).", "r²SCAN+SOC single point, 3 runs (30 atoms, 6×6×6 k-mesh, non-collinear): 3.2 to 4.9 min each on 16 vCPUs (Intel Xeon), summing to 13 min.", "Together these used 4.3 vCPU-hours."]}}